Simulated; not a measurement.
{"formula": "YCo2SnC", "space_group": "Cmcm", "property": "plasma frequency and Fermi velocity", "method": {"name": "r²SCAN", "program": "The DFT code and BoltzTraP2 26.3.1", "known_error": "In our tests on 28 metals, its plasma frequencies missed the measured ones by 13% in the median and were mostly too high, most of all in the magnets Fe and FeSn, at 1.7 and 2.6 times the measured."}, "notes": ["BoltzTraP2 interpolated the bands from 605 irreducible k-points. The sums over the Fermi surface are at 300 K, without spin–orbit coupling. The plasma frequency is Drude's, unscreened. All electrons are taken to have one mean free path λ, which isn't calculated. Correlations that make electrons heavier are left out.", "The remaining notes are on the crystal's structure and ground state.", "r²SCAN puts the magnetic metals Cr, Fe and Co too low in energy beside many of their compounds, so one that has been made can seem unstable, most of all where that element is among its competing phases."], "values": {"plasma_frequency_eV": 3.08, "rms_fermi_velocity_1e5_m_per_s": 3.54, "resistivity_times_mean_free_path_1e-16_ohm_m2": 19.7, "lowest_plasma_frequency_eV": 2.68, "highest_plasma_frequency_eV": 3.35, "resistivity_times_mean_free_path_along_best_axis_1e-16_ohm_m2": 16.6, "resistivity_times_mean_free_path_along_worst_axis_1e-16_ohm_m2": 27.0}, "structure": {"cell": {"a": 3.892, "b": 11.185, "c": 7}, "sites": [["Y", "4c", 0, 0.4537, 0.25], ["Co", "8f", 0, 0.149, 0.0573], ["Sn", "4c", 0, 0.7315, 0.25], ["C", "4a", 0, 0, 0]], "relaxed_in": "r²SCAN", "starting_structure": "a calculated one, made by putting other elements into a structure from the Materials Project or the Crystallography Open Database and relaxing it with the learned potential PET-OMat"}, "ground_state": {"method": "r²SCAN", "program": "dft", "energy_above_hull_meV_per_atom": 91, "magnetic_order": "none"}, "notes_on_the_results": {"notes": ["The plasma frequency is 3.35 eV along b, 3.18 along c and 2.68 along a, with a root mean square of 3.08. On their own k-mesh, these sums have 0.44 states per eV and atom at the Fermi level.", "The resistivity times λ is 16.6 × 10⁻¹⁶ Ω m² along b, 18.2 along c and 27.0 along a, with a harmonic mean of 19.7."]}, "run_times": {"this_property": ["r²SCAN single point with band energies, 5 runs (10 atoms, 300 k-points): from 4 s (bands at 102 k-points) to 25 s (bands at 320 k-points) on 16 vCPUs, summing to 73 s.", "BoltzTraP2, band interpolation and Boltzmann transport, 3 runs (10 atoms, 5 bands): from 3 s (102 irreducible k-points) to 4 s (605 irreducible k-points) on 4 vCPUs (AMD EPYC), summing to 10 s.", "Together these used 20 vCPU-minutes."]}}